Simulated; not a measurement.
{"formula": "Cs3Y3USe8", "space_group": "R-3m", "property": "orbital make-up of the electronic states", "method": {"name": "r²SCAN+rVV10, with Löwdin's projections of the states", "program": "our DFT code", "known_error": "In our tests on 61 crystals, our DFT code and VASP agreed within 0.05 eV on a centre and 1 point on a share nine times in ten, but another choice of orbitals often changes a share by 10 to 60% of itself, and typically moves a centre by 0.1 eV, or by 0.3 for an early metal's d and 0.7 for a metal's p."}, "notes": ["Our DFT code projects the states on free atoms' orbitals, made orthogonal by Löwdin's method, and our own script averages over energy, so counts and shares are approximate.", "A shell's centre is the mean energy of the middle 80% of its filled states, over all its element's atoms, and its marks are the means around their 10% and 90% points. Its count includes its share of the bonds, so a formally empty shell has one too.", "Energies are from the valence-band top, and states are counted down to −12 eV, or −17 for Cs 5p, Y 4d, U 6d and Se 4p. A shell may have gaps between its marks, so its centre is a mean and needn't be a level. Weight in a distant band can pull a mark far out, and the centre too.", "In reality the 5f states of U are much changed by spin–orbit coupling and by correlation, which are left out, so their figures are only a rough guide.", "The shares of the highest filled and the lowest empty state are means over any states that are degenerate with them. Those within 0.3 eV can differ, since a flatter band nearby can outweigh that state.", "The rest of the states lies in shells that aren't named, such as most elements' outer s, or in no orbital, as between the atoms. Most metals' empty p shells aren't projected on, so their neighbours' counts and shares take in part of that weight.", "The empty d shell of Cs isn't projected on, so the other atoms' shares take in part of that weight.", "The d shells of Y and U are wide enough to take in part of the neighbours' states, so their weight in the filled states can be too high.", "These states are calculated without spin–orbit coupling, which would split Cs 5p and Se 4p.", "The remaining notes are on the crystal's structure and ground state.", "A partly filled 5f shell has several states in r²SCAN, and a calculation can end in one that is up to 0.1 eV per atom above the lowest, with another gap and another ranking of the magnetic orders.", "The ground state's moments on uranium are the spins alone, without the orbital moments that spin–orbit coupling brings. The real moments on uranium, and their order, may be quite different, or they may vanish.", "r²SCAN puts the filled 5f levels of uranium too high and the empty ones too low, so the real gap may be much wider than r²SCAN's.", "r²SCAN+rVV10 can choose the wrong magnetic order, or give one to a crystal that really has none."], "caution": "The crystal's structure or ground state is in some doubt; see the notes after the results.", "structure": {"cell": {"a": 8.354, "c": 25.293}, "sites": [["Cs", "9d", 0.5, 0, 0.5], ["Y", "9e", 0.5, 0, 0], ["U", "3a", 0, 0, 0], ["Se", "6c", 0, 0, 0.2716], ["Se", "18h", 0.1658, 0.8342, 0.0615]], "relaxed_in": "r²SCAN+rVV10", "starting_structure": "a calculated one from the Alexandria database"}, "values": {"filled_shells": {"Cs 5p": {"electrons_per_atom": 6.0, "centre_eV": -9.09, "lower_mark_eV": -9.5, "upper_mark_eV": -8.9}, "Y 4d": {"electrons_per_atom": 1.7, "centre_eV": null, "lower_mark_eV": null, "upper_mark_eV": -2.0}, "U 6d": {"electrons_per_atom": 2.3, "centre_eV": null, "lower_mark_eV": null, "upper_mark_eV": -2.3}, "U 5f": {"electrons_per_atom": 2.8, "centre_eV": -0.84, "lower_mark_eV": -2.2, "upper_mark_eV": -0.2}, "Se 4p": {"electrons_per_atom": 4.8, "centre_eV": -2.45, "lower_mark_eV": -3.6, "upper_mark_eV": -1.5}}, "shares_within_0.3_eV_of_the_valence_band_top_percent": {"U 5f": 80, "Se 4p": 14, "Y 4d": 4, "the rest": 2}, "shares_within_0.3_eV_of_the_conduction_band_bottom_percent": {"U 5f": 79, "Se 4p": 10, "Y 4d": 8, "U 6d": 1, "the rest": 2}, "shares_of_the_highest_filled_state_percent": {"U 5f": 72, "Se 4p": 27, "the rest": 1}, "shares_of_the_lowest_empty_state_percent": {"U 5f": 82, "Y 4d": 10, "Se 4p": 5, "the rest": 2}, "other_spins_edge_below_the_valence_band_top_eV": 1.08, "other_spins_edge_above_the_conduction_band_bottom_eV": 0.77, "top_and_bottom_have_opposite_spins": false}, "ground_state": {"method": "r²SCAN+rVV10", "program": "our DFT code", "energy_above_hull_meV_per_atom": 0, "magnetic_order": "ferromagnetic", "kind_of_order_is_decided_in_this_method": false}, "notes_on_the_results": {"notes": ["Part of Y 4d lies far down, among the s bands, which pull its lower mark down to −11.4 eV, and can pull its centre too, which comes out at −3.45 eV, so neither is given as a value.", "Part of U 6d lies far down, among the s bands, which pull its lower mark down to −12.7 eV, and can pull its centre too, which comes out at −4.27 eV, so neither is given as a value.", "The highest energy at which Cs 5p holds most of the states is −8.77 eV, and the next band begins 4.55 eV above that.", "The remaining notes are on the crystal's structure and ground state.", "The magnetic order is undecided, since the lowest states are too close to rank with confidence.", "A distortion to a lower symmetry strains the crystal by up to 0.2% and shifts atoms by up to 0.01 Å, which is averaged out in the structure that is given."]}, "run_times": {"this_property": ["Our DFT code, r²SCAN+rVV10 single point with density of states (15 atoms, 100 k-points, 448-point k-mesh for the density of states, spin-polarised): 7.8 min on 16 vCPUs (AMD EPYC)."]}}